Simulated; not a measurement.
{"formula": "Y2Ag3ScTe6", "space_group": "C2/m", "property": "effective masses", "method": {"name": "r²SCAN+rVV10 without spin–orbit coupling or phonons, as the bare bands' conductivity masses, averaged over each edge's carriers at 300 K", "program": "The DFT code and BoltzTraP2 26.3.1", "known_error": "In our tests against HSE06 with spin–orbit coupling, r²SCAN's mean masses were 8% off for the electrons of 12 semiconductors and 13% off for the holes of nine, which were mostly too light."}, "notes": ["A carrier's mass is the harmonic mean over directions.", "The distance to the next band is the least at one k-point, among the states within 0.1 eV of the edge.", "Spin–orbit coupling on its heavy atoms can change the masses markedly.", "Coordinates of k are in the reciprocal axes of the conventional cell.", "The remaining notes are on the crystal's structure and ground state.", "r²SCAN+rVV10 puts Cu's and Ag's filled d levels too high, so such a compound's gap is typically 0.6 to 1.1 eV too narrow, and can close.", "With spin–orbit coupling a gap in r²SCAN+rVV10 is usually too narrow, so it needn't be nearer the real one than the gap without."], "values": {"electron_mass_mₑ": 0.75, "electron_masses_by_direction_mₑ": {"at 30° from [101]": 0.66, "along b": 0.8, "at 13° from [10−1]": 0.81}, "electron_density_of_states_mass_mₑ": 1.3, "effective_density_of_conduction_states_at_300_K_per_cm3": 3.8e+19, "conduction_bottom_at": "zone-boundary point k = (0.5, 0.5, 0)", "distance_to_the_next_conduction_band_eV": 0.25, "hole_mass_mₑ": 0.3, "hole_masses_by_direction_mₑ": {"along b": 0.18, "at 20° from the normal to the ab plane": 0.29, "at 2° from [10−1]": 1.1}, "hole_density_of_states_mass_mₑ": 0.45, "effective_density_of_valence_states_at_300_K_per_cm3": 7.5e+18, "valence_top_at": "zone-boundary point k = (1, 0, −0.5)", "distance_to_the_next_valence_band_eV": 0.0}, "structure": {"cell": {"a": 18.908, "b": 4.291, "c": 8.459, "beta": 102.52}, "sites": [["Ag", "2a", 0, 0, 0], ["Ag", "4i", 0.3103, 0, 0.6953], ["Y", "4i", 0.3303, 0, 0.1885], ["Sc", "2c", 0, 0, 0.5], ["Te", "4i", 0.159, 0, 0.5479], ["Te", "4i", 0.1625, 0, 0.0707], ["Te", "4i", 0.4966, 0, 0.2573]], "relaxed_in": "r²SCAN+rVV10", "starting_structure": "a calculated one from the Alexandria database"}, "ground_state": {"method": "r²SCAN+rVV10", "program": "dft", "energy_above_hull_meV_per_atom": 64, "magnetic_order": "none"}, "run_times": {"this_property": ["r²SCAN+rVV10 single point with band energies, 6 runs (12 atoms, 80 k-points): from 12 s (bands at 50 k-points) to 34 s (bands at 280 k-points) on 16 vCPUs (AMD EPYC), summing to 2.3 min.", "BoltzTraP2, band interpolation and Boltzmann transport (12 atoms, 4 bands, 753 irreducible k-points): 20 s on 4 vCPUs (AMD EPYC).", "Together these used 38 vCPU-minutes."]}}